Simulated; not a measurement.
{"formula": "ScNiZnAl", "space_group": "F-43m", "property": "orbital make-up of the electronic states", "method": {"name": "r²SCAN, with Löwdin's projections of the states", "program": "our DFT code", "known_error": "In our tests on 61 crystals, our DFT code and VASP agreed within 0.05 eV on a centre and 1 point on a share nine times in ten, but another choice of orbitals often changes a share by 10 to 60% of itself, and typically moves a centre by 0.1 eV, or by 0.3 for an early metal's d and 0.7 for a metal's p."}, "notes": ["Our DFT code projects the states on free atoms' orbitals, made orthogonal by Löwdin's method, and our own script averages over energy, so counts and shares are approximate.", "A shell's centre is the mean energy of the middle 80% of its filled states, over all its element's atoms, and its marks are the means around their 10% and 90% points. Its count includes its share of the bonds, so a formally empty shell has one too.", "In our tests against measurement (in arXiv:1505.05245 and arXiv:2007.11150), r²SCAN put the d states of Zn and Cd 1.6 to 3.2 eV too high.", "Energies are from the Fermi level, and states are counted down to −12 eV, or −17 for Sc 3d, Zn 3d and Al 3p. A shell may have gaps between its marks, so its centre is a mean and needn't be a level. Weight in a distant band can pull a mark far out, and the centre too.", "Densities of states are of both spins, and are converged to about 5%, except beside narrow peaks and in dips. Those at the Fermi level are averaged over about 0.1 eV, so beside a steep edge they take in its tail.", "The rest of the states lies in shells that aren't named, such as most elements' outer s, or in no orbital, as between the atoms. Most metals' empty p shells aren't projected on, so their neighbours' counts and shares take in part of that weight.", "The d shell of Sc is wide enough to take in part of the neighbours' states, so its weight in the filled states and at the Fermi level can be too high."], "structure": {"cell": {"a": 6.162}, "sites": [["Sc", "4a", 0, 0, 0], ["Ni", "4c", 0.25, 0.25, 0.25], ["Zn", "4d", 0.75, 0.75, 0.75], ["Al", "4b", 0.5, 0.5, 0.5]], "relaxed_in": "r²SCAN", "starting_structure": "a calculated one from the Alexandria database"}, "values": {"filled_shells": {"Sc 3d": {"electrons_per_atom": 2.2, "centre_eV": -2.11, "lower_mark_eV": -5.6, "upper_mark_eV": -0.3}, "Ni 3d": {"electrons_per_atom": 8.9, "centre_eV": -1.79, "lower_mark_eV": -2.8, "upper_mark_eV": -0.9}, "Zn 3d": {"electrons_per_atom": 9.9, "centre_eV": -7.8, "lower_mark_eV": -8.0, "upper_mark_eV": -7.6}, "Al 3p": {"electrons_per_atom": 3.0, "centre_eV": -3.12, "lower_mark_eV": -6.6, "upper_mark_eV": -0.7}}, "states_at_the_fermi_level_per_eV_per_atom": 0.44, "mean_states_per_eV_per_atom_in_ranges_from_the_fermi_level": {"−1.5 to 0 eV": 0.68, "−0.3 to 0 eV": 0.59, "0 to 0.3 eV": 0.3, "0 to 1.5 eV": 0.3}, "shares_at_the_fermi_level_percent": {"Sc 3d": 39, "Ni 3d": 29, "Al 3p": 18, "Zn 3d": 1, "the rest": 13}, "states_at_the_fermi_level_per_eV_per_atom_of_its_element": {"Sc 3d": 0.69, "Ni 3d": 0.52, "Zn 3d": 0.018, "Al 3p": 0.32}}, "ground_state": {"method": "r²SCAN", "program": "our DFT code", "energy_above_hull_meV_per_atom": 63, "magnetic_order": "none"}, "notes_on_the_results": {"notes": ["Within 1.5 eV of the Fermi level the density of states, per eV and atom and averaged over about 0.1 eV, is highest (0.98) at the lower end of that range. Within 1.5 eV of the Fermi level it is lowest (0.20) at +0.40 eV."]}, "run_times": {"this_property": ["Our DFT code, r²SCAN single point with density of states (4 atoms, 10×10×10 k-mesh, 18×18×18 k-mesh for the density of states): 11 s on 4 vCPUs (AMD EPYC)."]}}